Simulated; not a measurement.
{"formula": "Zr2TiNi2", "space_group": "Immm", "property": "plasma frequency and Fermi velocity", "method": {"name": "r²SCAN", "program": "The DFT code and BoltzTraP2 26.3.1", "known_error": "In our tests on 28 metals, its plasma frequencies missed the measured ones by 13% in the median and were mostly too high, most of all in the magnets Fe and FeSn, at 1.7 and 2.6 times the measured."}, "notes": ["BoltzTraP2 interpolated the bands from 2887 irreducible k-points. The sums over the Fermi surface are at 300 K, without spin–orbit coupling. The plasma frequency is Drude's, unscreened. All electrons are taken to have one mean free path λ, which isn't calculated. Correlations that make electrons heavier are left out."], "structure": {"cell": {"a": 3.823, "b": 5.235, "c": 8.386}, "sites": [["Zr", "4i", 0, 0, 0.2983], ["Ti", "2b", 0, 0.5, 0.5], ["Ni", "4g", 0, 0.2729, 0]], "relaxed_in": "r²SCAN", "starting_structure": "a calculated one from the Alexandria database"}, "values": {"plasma_frequency_eV": 3.66, "rms_fermi_velocity_1e5_m_per_s": 2.65, "resistivity_times_mean_free_path_1e-16_ohm_m2": 10.3, "lowest_plasma_frequency_eV": 3.34, "highest_plasma_frequency_eV": 3.82, "resistivity_times_mean_free_path_along_best_axis_1e-16_ohm_m2": 9.11, "resistivity_times_mean_free_path_along_worst_axis_1e-16_ohm_m2": 12.3}, "ground_state": {"method": "r²SCAN", "program": "dft", "energy_above_hull_meV_per_atom": 63, "magnetic_order": "none"}, "notes_on_the_results": {"notes": ["The plasma frequency is 3.82 eV along a, 3.81 along b and 3.34 along c, with a root mean square of 3.66. On their own k-mesh, these sums have 1.22 states per eV and atom at the Fermi level.", "The resistivity times λ is 9.11 × 10⁻¹⁶ Ω m² along b, 9.96 along a and 12.3 along c, with a harmonic mean of 10.3."]}, "run_times": {"this_property": ["r²SCAN single point with band energies, 5 runs (5 atoms, 576 k-points): from 13 s (bands at 152 k-points) to 31 s (bands at 320 k-points) on 4 vCPUs (Intel Xeon), summing to 1.9 min.", "r²SCAN single point with band energies, 3 runs (5 atoms, 576 k-points): from 10 s (bands at 1,443 k-points) to 17 s (bands at 1,444 k-points) on 16 vCPUs (Intel Xeon), summing to 42 s.", "BoltzTraP2, band interpolation and Boltzmann transport, 4 runs (5 atoms, 6 bands): from 4 s (152 irreducible k-points) to 48 s (2,887 irreducible k-points) on 4 vCPUs (AMD EPYC), summing to 63 s.", "Together these used 23 vCPU-minutes."]}}